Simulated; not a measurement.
{"material": "amorphous Ta₇₀Si₂₁La₉ oxide", "family": "optical oxide films and glasses", "design": {"base": "Ta", "second": "Si", "second_percent": 21, "third": "La", "third_percent": 9, "fourth": null, "fourth_percent": 0}, "nominal_atomic_percent": {"La": 2.72, "O": 69.74, "Si": 6.35, "Ta": 21.18}, "method": "One cell of this glass, which learned potentials quenched from the melt and DFT then relaxed. One cell's values scatter about the glass's. Springs kept the hot anions from pairing. So fast a quench leaves more disorder than a real glass has, and the composition may really crystallise or unmix. VASP then calculated the cells in r²SCAN+rVV10 at one k-point, without spin. A cell counts as relaxed if no force is over 0.15 eV/Å. A learned potential proposes how the ions follow a strain or a field, and directions in which it slides are pinned. That can leave one cell's modulus a fifth too high. The moduli are Voigt's averages, an upper bound. Neighbours are counted within 1.32 times the cation's usual distance to its three nearest anions, and their means are over the cations. The mean bond length averages each kind of bond's median. The formation energy is from the elements' crystals and molecules, whose runs had their own cutoff and k-meshes, with no correction. The electrons' responses are plain r²SCAN's. The spectrum is of independent electrons on a finer mesh, with the empty bands raised by HSE06's shift. Tauc's line is fitted where α is 30,000 to 200,000 per cm, and no gap is given where it ends well below the cells' lowest transitions. The index is at 633 nm, from ε∞ in a finite field, with that spectrum's dispersion.", "check_against_measurements": {"summary": "Against measurements on dense films and bulk glasses of oxides and oxynitrides, this method's mean error, and its root-mean-square error in a change, were: density 1% low and 5% (45 cases); Young's modulus 18% low and 21% (29 cases); index 1% high and 3% (34 cases); dielectric constant κ 3% low and 37% (76 cases); Tauc gap 13% low and 23% (31 cases, and 1 with no value). Over amorphous materials of all sorts, they were 1% high and 2% for 50 bond lengths, and 1% high and 13% for 53 coordination numbers. No formation energy or thermal conductivity was compared.", "properties": {"density": {"bar": "met", "least_change_taken_as_resolved": "12%"}, "Young's modulus": {"bar": "missed, with an error in a change of 21% (23% among films), against a bar of 11% and 64% for predicting no change", "least_change_taken_as_resolved": "26%"}, "refractive index": {"bar": "missed, with an error in a change of 4.1% among films, against a bar of 3.5% and 19% for predicting no change", "least_change_taken_as_resolved": "7%"}, "dielectric constant κ": {"bar": "missed, with an error in a change of 37% (45% among films), against a bar of 15% and 90% for predicting no change", "least_change_taken_as_resolved": "57%"}, "Tauc gap": {"bar": "missed, with an error in a change of 23%, against a bar of 9% and 39% for predicting no change", "least_change_taken_as_resolved": "26%"}, "mean bond length": {"bar": "missed, with an error in a change of 2.7% among films, against a bar of 2% and 22% for predicting no change", "least_change_taken_as_resolved": "4%"}, "mean coordination number": {"bar": "missed, with an error in a change of 13% (15% among films), against a bar of 10% and 69% for predicting no change", "least_change_taken_as_resolved": "17%"}}}, "atoms_in_the_cell": {"La": 3, "O": 69, "Si": 6, "Ta": 21}, "density_g_per_cm3": 6.529, "youngs_modulus_gpa": 76.446, "mean_coordination": 5.433, "mean_bond_length_angstrom": 1.963, "formation_energy_ev_per_atom": -3.095, "static_dielectric_constant": 18.072, "refractive_index": 1.995, "tauc_gap_ev": 4.956, "bulk_modulus_gpa": 75.667, "shear_modulus_gpa": 28.704, "electronic_dielectric_constant": 3.836, "hse06_gap_between_levels_at_gamma_ev": 5.008, "failures": [], "structure_from_the_learned_potential": {"cubic_cell_side_angstrom": 11.187, "positions_angstrom": {"La": [[8.405, 4.397, 10.521], [1.641, 10.222, 4.822], [9.791, 7.603, 0.717]], "O": [[5.531, 0.931, 1.865], [3.28, 6.627, 4.054], [4.744, 4.665, 5.115], [3.665, 9.159, 3.941], [0.588, 4.205, 8.581], [7.126, 4.199, 6.376], [9.551, 9.171, 7.605], [7.101, 9.753, 5.813], [10.006, 5.136, 0.868], [2.761, 0.105, 2.945], [9.987, 2.854, 4.582], [7.152, 2.853, 4.02], [3.99, 8.151, 8.67], [7.412, 6.141, 9.422], [7.405, 4.33, 1.769], [0.304, 5.989, 3.073], [10.975, 6.993, 6.786], [9.937, 2.818, 9.915], [5.751, 8.617, 10.443], [6.06, 3.091, 8.653], [3.607, 10.256, 0.869], [7.876, 1.236, 5.958], [9.029, 0.272, 10.711], [11.168, 0.325, 1.755], [1.564, 10.86, 7.045], [5.326, 2.017, 6.318], [2.5, 5.237, 2.113], [5.358, 7.751, 5.475], [2.61, 3.353, 4.128], [7.31, 6.907, 1.203], [0.726, 1.029, 4.376], [0.843, 2.741, 6.542], [9.469, 7.471, 4.293], [1.002, 4.992, 5.438], [9.025, 9.581, 1.725], [1.036, 7.937, 4.366], [0.425, 3.378, 2.619], [4.905, 3.412, 2.508], [2.92, 8.277, 6.242], [5.364, 0.085, 4.283], [1.356, 8.6, 8.484], [9.922, 9.077, 10.029], [6.303, 8.346, 7.92], [10.16, 6.569, 9.579], [4.966, 6.214, 10.737], [9.361, 5.208, 5.265], [7.713, 7.127, 6.204], [5.276, 6.013, 2.281], [3.401, 10.593, 9.164], [5.473, 0.394, 9.991], [2.308, 6.247, 7.751], [0.896, 6.782, 0.892], [3.359, 3.652, 7.352], [2.201, 1.429, 0.626], [1.253, 9.103, 2.096], [1.32, 3.795, 11.098], [1.068, 10.366, 10.637], [5.081, 10.627, 7.217], [3.682, 2.926, 10.315], [6.689, 2.698, 0.149], [7.304, 10.528, 8.735], [1.527, 1.722, 9.296], [7.29, 6.026, 3.818], [9.363, 2.984, 7.28], [5.672, 9.113, 2.075], [8.246, 1.394, 2.116], [3.456, 7.661, 1.427], [10.532, 0.501, 8.413], [5.153, 5.558, 7.831]], "Si": [[8.363, 6.436, 4.917], [6.894, 5.764, 2.295], [2.679, 7.811, 7.802], [2.149, 2.501, 10.651], [3.869, 7.894, 4.923], [6.635, 8.312, 6.315]], "Ta": [[3.8, 4.611, 3.423], [10.783, 2.502, 8.338], [1.867, 7.327, 2.479], [4.559, 10.627, 2.544], [9.381, 0.122, 1.338], [6.178, 0.319, 5.897], [6.633, 2.511, 2.267], [5.286, 3.888, 6.746], [5.255, 7.6, 0.953], [10.672, 7.872, 8.419], [1.742, 4.492, 7.167], [1.653, 10.943, 8.866], [0.592, 4.756, 1.388], [8.41, 3.033, 5.549], [9.12, 10.481, 9.014], [5.734, 6.751, 9.108], [0.724, 2.796, 4.504], [1.796, 10.816, 1.186], [11.06, 6.525, 4.887], [5.296, 9.919, 8.967], [5.411, 2.226, 10.095]]}}, "structure_relaxed_by_dft": {"cubic_cell_side_angstrom": 11.176, "positions_angstrom": {"La": [[8.418, 4.399, 10.501], [1.639, 10.222, 4.809], [9.796, 7.603, 0.745]], "O": [[5.525, 0.937, 1.834], [3.273, 6.625, 4.062], [4.739, 4.663, 5.112], [3.677, 9.159, 3.938], [0.591, 4.2, 8.575], [7.12, 4.213, 6.36], [9.507, 9.13, 7.608], [7.101, 9.731, 5.794], [9.983, 5.14, 0.869], [2.762, 0.104, 2.932], [9.973, 2.851, 4.575], [7.144, 2.83, 4.02], [3.981, 8.148, 8.666], [7.392, 6.142, 9.425], [7.406, 4.333, 1.782], [0.28, 6.016, 3.054], [10.987, 7.003, 6.779], [9.94, 2.797, 9.926], [5.747, 8.611, 10.441], [6.047, 3.072, 8.624], [3.612, 10.25, 0.848], [7.899, 1.213, 5.969], [9.008, 0.246, 10.693], [11.158, 0.336, 1.739], [1.567, 10.853, 7.021], [5.327, 2.007, 6.303], [2.489, 5.241, 2.118], [5.355, 7.727, 5.484], [2.609, 3.363, 4.134], [7.295, 6.911, 1.226], [0.735, 1.037, 4.341], [0.834, 2.737, 6.535], [9.442, 7.466, 4.302], [0.991, 4.984, 5.414], [9.022, 9.563, 1.753], [1.048, 7.926, 4.354], [0.43, 3.406, 2.616], [4.903, 3.406, 2.504], [2.912, 8.284, 6.239], [5.386, 0.088, 4.258], [1.347, 8.603, 8.479], [9.939, 9.064, 10.017], [6.297, 8.346, 7.927], [10.127, 6.523, 9.578], [4.94, 6.213, 10.738], [9.364, 5.199, 5.277], [7.708, 7.104, 6.232], [5.259, 6.005, 2.302], [3.395, 10.588, 9.149], [5.466, 0.387, 9.99], [2.306, 6.241, 7.74], [0.902, 6.772, 0.873], [3.359, 3.636, 7.337], [2.193, 1.437, 0.63], [1.251, 9.095, 2.082], [1.314, 3.799, 11.071], [1.075, 10.35, 10.621], [5.072, 10.613, 7.198], [3.684, 2.925, 10.302], [6.7, 2.717, 0.146], [7.286, 10.539, 8.704], [1.52, 1.72, 9.286], [7.279, 6.009, 3.836], [9.352, 2.983, 7.284], [5.689, 9.111, 2.079], [8.242, 1.396, 2.111], [3.459, 7.662, 1.453], [10.532, 0.492, 8.395], [5.143, 5.548, 7.826]], "Si": [[8.349, 6.418, 4.937], [6.878, 5.757, 2.313], [2.667, 7.811, 7.797], [2.152, 2.502, 10.636], [3.87, 7.895, 4.929], [6.633, 8.298, 6.321]], "Ta": [[3.81, 4.618, 3.419], [10.786, 2.496, 8.334], [1.87, 7.319, 2.492], [4.566, 10.619, 2.534], [9.369, 0.117, 1.34], [6.189, 0.313, 5.886], [6.631, 2.51, 2.25], [5.284, 3.878, 6.751], [5.257, 7.603, 0.958], [10.647, 7.843, 8.436], [1.741, 4.484, 7.151], [1.642, 10.925, 8.848], [0.599, 4.771, 1.366], [8.398, 3.023, 5.548], [9.109, 10.474, 8.988], [5.71, 6.753, 9.107], [0.725, 2.811, 4.486], [1.798, 10.807, 1.181], [11.038, 6.519, 4.884], [5.286, 9.916, 8.957], [5.413, 2.222, 10.09]]}}, "run_times": ["melt and quench on the learned potential PET-MAD-S 1.6 (with VASP's single points, to correct its pressure), 6 runs (99 to 103 atoms): 4,128 to 11,709 s each on 4 vCPUs (AMD EPYC, Intel Xeon).", "r²SCAN+rVV10 relaxation in VASP, 6 runs (99 to 103 atoms): 502 to 5,236 s each on 16 vCPUs (AMD EPYC, Intel Xeon).", "r²SCAN response to a field in VASP, 4 runs (99 to 103 atoms): 1,619 to 3,616 s each on 16 vCPUs (AMD EPYC, Intel Xeon).", "r²SCAN+rVV10 force constants in VASP, 4 runs (99 to 103 atoms): 609 to 1,297 s each on 16 vCPUs (AMD EPYC, Intel Xeon).", "r²SCAN+rVV10 elastic constants in VASP, 6 runs (99 to 103 atoms): 910 to 2,158 s each on 16 vCPUs (AMD EPYC, Intel Xeon).", "HSE06 levels in VASP, 4 runs (99 to 103 atoms): 276 to 461 s each on 16 vCPUs (AMD EPYC, Intel Xeon).", "r²SCAN optical spectrum in VASP, 4 runs (99 to 103 atoms): 559 to 993 s each on 16 vCPUs (AMD EPYC, Intel Xeon)."]}